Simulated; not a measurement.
{"formula": "Ag3AuSe2", "space_group": "I4_132", "property": "point defect", "of": {"defect": "interstitial H"}, "method": {"name": "HSE06 supercell at one k-point, with the atoms held where r²SCAN left them after a search in PBEsol, and corrected for its size", "program": "VASP 6.6.1, with our DFT code for the band gap and the permittivities, and pydefect 0.10.1 for the correction", "known_error": "Hydrogen's levels were 0.09 eV from measured ones on average in eight semiconductors."}, "notes": ["Charges from +1 to −1 were calculated, in a supercell of 48 atoms whose images lie 10.0 Å apart. There, at one mean-value k-point, away from Γ, VASP relaxed eleven defect structures with PBEsol, and then, with r²SCAN, the best at each charge that the defect held. A relaxation stops, often at its first step in the second functional, once it is predicted to gain under 4 meV more in the first or 8 meV in the second, and that gain is counted. One that runs out of steps may have up to 50 meV left. The size correction (after Kumagai and Oba) uses a static permittivity of 21, from our DFT code's perturbation theory with r²SCAN. That functional gives this crystal a direct gap of only 0.43 eV, so the permittivity is a rough one, from a coarse k-mesh that avoids the points of high symmetry.", "Only its likeliest places were calculated, so a lower one may have been missed. Only the nearest neighbours are listed, so longer bonds may be left out.", "A shallow level's depth isn't the hybrid's own, since the model takes its mass and permittivity from the study in r²SCAN.", "The remaining notes are on the crystal's structure and ground state.", "r²SCAN puts Cu's and Ag's filled d levels too high, so such a compound's gap is typically 0.6 to 1.1 eV too narrow, and can close."], "caution": "The crystal's structure or ground state is in some doubt; see the notes after the results.", "values": {"host_band_gap_eV": 0.89, "stable_charges": [1, 0], "transition_levels": [{"charges": "+1/0", "above_valence_band_eV": 0.89, "below_conduction_band_eV": 0.0, "kind": "shallow donor"}]}, "structure": {"cell": {"a": 10.036}, "sites": [["Ag", "24f", 0.3708, 0, 0.25], ["Au", "8a", 0.125, 0.125, 0.125], ["Se", "16e", 0.2675, 0.2675, 0.2675]], "relaxed_in": "r²SCAN", "starting_structure": "a measured one from the Crystallography Open Database"}, "ground_state": {"method": "r²SCAN", "program": "our DFT code", "energy_above_hull_meV_per_atom": 0, "magnetic_order": "none"}, "notes_on_the_results": {"notes": ["VASP then ran HSE06 on three of the defect's structures and on the perfect cell, with the atoms held. Those are the states that were stable in r²SCAN or might become so, and the hybrid hasn't tested any other charge. The valence-band top is the perfect cell's highest level, moved by r²SCAN's step from its k-point to the true top, and the gap of 0.9 eV is HSE06's by our DFT code. These values leave out spin–orbit coupling, which widens the ground state's gap by 0.02 eV.", "As the Fermi level rises through the gap, the defect's charge goes from +1 to 0. (+1/0) is shallow: no deeper state of its electron was found, and a hydrogen-like model with a calculated band mass of 0.2 free-electron masses binds it by under 0.01 eV. No negative state was found to be stable in the gap (though the crossing (+1/−1) lies only 0.15 eV inside the conduction band).", "Counting from the valence-band top, the study from r²SCAN's energies, in the same gap, has (+1/0) shallow, under 0.01 eV from the conduction-band bottom by a hydrogen-like model.", "At a charge of +1, it has 1 Se at 1.53 Å.", "The remaining notes are on the crystal's structure and ground state.", "The ground state's band edges weren't searched for again with spin–orbit coupling, so its gap with that may be too wide."]}, "run_times": {"this_property": ["Our DFT code, HSE06 single point, 2 runs (24 atoms, 3×3×3 k-mesh): 1.7 min each on 16 vCPUs (AMD EPYC).", "Our DFT code, r²SCAN single point with band energies (24 atoms, 32 k-points, bands at 4 k-points): 22 s on 4 vCPUs (AMD EPYC).", "Our DFT code, r²SCAN DFPT permittivity and Born charges with their ground state (24 atoms, 3×3×3 k-mesh): 12 min on 16 vCPUs (AMD EPYC).", "Our DFT code, r²SCAN DFPT Γ-point phonons with their ground state (24 atoms, 3×3×3 k-mesh): 35 min on 16 vCPUs (AMD EPYC).", "pydefect, finite-size charge corrections, 13 runs: 2 to 3 s each on 4 vCPUs (AMD EPYC), summing to 30 s.", "Its runs, timed or not, include those on the perfect crystal, and the semilocal search for the defect's structures."]}}